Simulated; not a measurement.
{"formula": "Ag7FeF12", "space_group": "R-3", "property": "orbital make-up of the electronic states", "method": {"name": "r²SCAN+U (U = 2.5 eV on Fe), with Löwdin's projections of the states", "program": "our DFT code", "known_error": "In our tests on eleven compounds of Cr to Ni, VASP's U, which acts on other orbitals than our DFT code's, gave the d states 1 to 9 points more of the valence edge, in one made the lowest empty state another band's, and moved the d states' centre up by up to 0.4 eV and the anion's p down by up to 0.6 in the five where those were compared, while another choice of orbitals often changes a share by 10 to 60% of itself."}, "notes": ["Our DFT code projects the states on free atoms' orbitals, made orthogonal by Löwdin's method, and our own script averages over energy, so counts and shares are approximate.", "A shell's centre is the mean energy of the middle 80% of its filled states, over all its element's atoms, and its marks are the means around their 10% and 90% points. Its count includes its share of the bonds, so a formally empty shell has one too.", "What a shell has below the lowest energy that is counted, as in the 2s bands of N, O and F, is left out, so its count can be short.", "Energies are from the Fermi level, and states are counted down to −12 eV. A shell may have gaps between its marks, so its centre is a mean and needn't be a level. Weight in a distant band can pull a mark far out, and the centre too.", "The U lowers the filled states of the shell that it acts on and raises the empty ones, so these figures depend on its size.", "Densities of states are of both spins, and are converged to about 5%, except beside narrow peaks and in dips. Those at the Fermi level are averaged over about 0.1 eV, so beside a steep edge they take in its tail.", "The rest of the states lies in shells that aren't named, such as most elements' outer s, or in no orbital, as between the atoms. Most metals' empty p shells aren't projected on, so their neighbours' counts and shares take in part of that weight.", "The remaining notes are on the crystal's structure and ground state.", "r²SCAN+U can choose the wrong magnetic order, or give one to a crystal that really has none."], "caution": "The crystal's structure or ground state is in some doubt; see the notes after the results.", "structure": {"cell": {"a": 10.174, "c": 9.685}, "sites": [["Ag", "3a", 0, 0, 0], ["Ag", "18f", -0.0581, 0.3808, 0.1693], ["Fe", "3b", 0, 0, 0.5], ["F", "18f", 0.1391, 0.4538, 0.7729], ["F", "18f", 0.0358, 0.8605, 0.3901]], "relaxed_in": "r²SCAN+U (U = 2.5 eV on Fe)", "starting_structure": "a calculated one from the Alexandria database"}, "values": {"filled_shells": {"Ag 4d": {"electrons_per_atom": 9.7, "centre_eV": -1.64, "lower_mark_eV": -4.1, "upper_mark_eV": -0.7}, "Fe 3d": {"electrons_per_atom": 5.5, "centre_eV": -6.62, "lower_mark_eV": -7.8, "upper_mark_eV": -2.8}, "F 2p": {"electrons_per_atom": 5.7, "centre_eV": -4.04, "lower_mark_eV": -5.4, "upper_mark_eV": -1.6}}, "states_at_the_fermi_level_per_eV_per_atom": 0.26, "mean_states_per_eV_per_atom_in_ranges_from_the_fermi_level": {"−1.5 to 0 eV": 1.52, "−0.3 to 0 eV": 0.73, "0 to 0.3 eV": 0.33, "0 to 1.5 eV": 0.067}, "shares_at_the_fermi_level_percent": {"Ag 4d": 69, "F 2p": 28, "the rest": 2}, "states_at_the_fermi_level_per_eV_per_atom_of_its_element": {"Ag 4d": 0.52, "Fe 3d": 0.026, "F 2p": 0.12}}, "ground_state": {"method": "r²SCAN+U", "program": "our DFT code", "energy_above_hull_meV_per_atom": 23, "magnetic_order": "ferrimagnetic"}, "notes_on_the_results": {"notes": ["Within 1.5 eV of the Fermi level the density of states, per eV and atom and averaged over about 0.1 eV, is highest (3.67) at −1.40 eV. It stays above half of that from −1.73 to −0.98 eV, which reaches beyond those 1.5 eV. Unaveraged, it is under 0.002, as in a gap or a very light band, from about +0.30 to +1.70 eV.", "The remaining notes are on the crystal's structure and ground state.", "The crystal's relaxation moved far from the starting structure.", "The electrons with a U may settle in several states, and this is the lowest that a search found in this cell.", "The ground state's Fermi level lies about 0.3 eV below a gap of about 1.4 eV, with 2 holes between them for every 20 atoms.", "The crystal comes out as a metal with its U, which suits insulators: a U favours moments, and an order of charges or orbitals that would open a gap can be missed."]}, "run_times": {"this_property": ["Our DFT code, r²SCAN+U single point with density of states (20 atoms, 6×6×6 k-mesh, 10×10×10 k-mesh for the density of states, spin-polarised): 1.9 min on 16 vCPUs (AMD EPYC)."]}}